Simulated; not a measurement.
{"formula": "K2Ca(SO4)2·H2O", "space_group": "P2_1/m", "property": "elastic stiffness", "method": {"name": "r²SCAN, from the stresses under strains of about 1% with the atoms relaxed, at 0 K", "program": "dft", "known_error": "In our tests of r²SCAN on semiconductors and insulators without moments, the bulk modulus was typically 6% from the measured one (167 crystals), and the shear modulus 4%, mostly too high (57)."}, "notes": ["The constants are the independent ones, in Voigt's notation, with x along a and y in the plane of a and b.", "The first three moduli are a polycrystal's, as Hill's means of Reuss's and Voigt's bounds, and they give the sound speeds and the Debye temperature. The hydrostatic bulk modulus is a single crystal's, in the limit of zero pressure. The minimum conductivity is Cahill's estimate of what vibrations alone would carry in the same solid fully disordered, at high temperature, and isn't the crystal's.", "An elastically stable crystal can still have unstable vibrations.", "The remaining notes are on the crystal's structure and ground state.", "The gap in r²SCAN is typically 20 to 30% too narrow, by our tests."], "values": {"bulk_modulus_GPa": 39.2, "shear_modulus_GPa": 18.7, "young_modulus_GPa": 48.5, "poisson_ratio": 0.29, "elastically_stable": true, "elastic_constants_GPa": {"C11": 75.2, "C12": 33.7, "C13": 16.5, "C22": 82.1, "C23": 22.4, "C33": 60.2, "C44": 21.2, "C55": 10.7, "C66": 19.1, "C15": 0.0, "C25": -0.4, "C35": -4.6, "C46": 0.2}, "density_g_per_cm3": 2.6, "hydrostatic_bulk_modulus_GPa": 38.0, "bulk_modulus_bounds_GPa": [38.0, 40.3], "shear_modulus_bounds_GPa": [17.6, 19.9], "universal_anisotropy_index": 0.69, "bulk_over_shear_modulus": 2.09, "young_moduli_along_x_y_z_GPa": [60.3, 63.0, 51.3], "linear_compressibilities_along_x_y_z_per_TPa": [8.06, 5.4, 12.8], "longitudinal_sound_speed_km_per_s": 4.97, "transverse_sound_speed_km_per_s": 2.68, "mean_sound_speed_km_per_s": 3.0, "debye_temperature_K": 378, "minimum_lattice_thermal_conductivity_W_per_m_K": 1.0}, "measured": ["Measured: density 2.58 g/cm³ (syngenite).", "Measured: density 2.6 g/cm³ (syngenite).", "Measured: density 2.6 g/cm³ (syngenite, printed as specific gravity)."], "structure": {"cell": {"a": 6.23, "b": 7.119, "c": 9.741, "beta": 103.94}, "sites": [["K", "4f", 0.1954, 0.0078, 0.3359], ["Ca", "2e", 0.3333, 0.25, 0.9673], ["H", "4f", 0.4038, 0.6397, 0.7518], ["S", "2e", 0.2665, 0.25, 0.6381], ["S", "2e", 0.8393, 0.25, 0.9886], ["O", "2e", 0.0182, 0.25, 0.1183], ["O", "2e", 0.0525, 0.25, 0.5314], ["O", "2e", 0.4499, 0.25, 0.5657], ["O", "2e", 0.5009, 0.25, 0.2231], ["O", "2e", 0.9427, 0.25, 0.8664], ["O", "4f", 0.2804, 0.0828, 0.7317], ["O", "4f", 0.3063, 0.5832, 0.0199]], "relaxed_in": "r²SCAN", "starting_structure": "a measured one from the Crystallography Open Database"}, "ground_state": {"method": "r²SCAN", "program": "dft", "energy_above_hull_meV_per_atom": 0, "magnetic_order": "none"}, "run_times": {"this_property": ["r²SCAN relaxation in a fixed cell for the elastic constants, 9 runs (32 atoms, 54 k-points): from 19 s (4 steps) to 34 s (7 steps) on 16 vCPUs (AMD EPYC), summing to 4.0 min."]}}